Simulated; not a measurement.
{"formula": "Sc3Ag2Zn4", "space_group": "C2/m", "property": "electric field gradients and quadrupole couplings", "method": {"name": "r²SCAN", "program": "dft", "known_error": "In our tests on 74 crystals, 83 quadrupole couplings of various elements lay typically 10% from the measured ones, and within 25% four times in five, though small ones can be far off."}, "notes": ["The gradients are for atoms at rest. Vzz is the tensor's principal value of largest size. A coupling is the size of eQVzz/h, for the isotope's tabulated quadrupole moment Q (Stone, IAEA, INDC(NDS)-0833, 2021). A site's number counts its element's sites in the structure's order."], "caution": "Some of these results are doubtful; see the notes after them.", "values": {"sites": {"Sc1": {"Vzz_1e21_V_per_m2": -1.28, "asymmetry": 0.39, "Vzz_axis": "towards a neighbouring Sc", "isotope": "45Sc", "quadrupole_coupling_size_MHz": 6.8, "highest_NQR_line_MHz": 1.43}, "Sc2": {"Vzz_1e21_V_per_m2": -1.56, "asymmetry": 0.06, "Vzz_axis": "towards a neighbouring Sc", "isotope": "45Sc", "quadrupole_coupling_size_MHz": 8.3, "highest_NQR_line_MHz": 1.78}, "Ag": {"Vzz_1e21_V_per_m2": 13.3, "asymmetry": 0.01}, "Zn1": {"Vzz_1e21_V_per_m2": 9.04, "asymmetry": 0.02, "isotope": "67Zn", "quadrupole_coupling_size_MHz": 26.7, "highest_NQR_line_MHz": 8.0}, "Zn2": {"Vzz_1e21_V_per_m2": 8.27, "asymmetry": 0.11, "isotope": "67Zn", "quadrupole_coupling_size_MHz": 24.4, "highest_NQR_line_MHz": 7.3}}}, "structure": {"cell": {"a": 9.915, "b": 4.431, "c": 8.306, "beta": 118.7}, "sites": [["Sc", "2a", 0, 0, 0], ["Sc", "4i", 0.332, 0, 0.3346], ["Ag", "4i", 0.3914, 0, 0.7264], ["Zn", "4i", 0.0516, 0, 0.3904], ["Zn", "4i", 0.2761, 0, 0.949]], "relaxed_in": "r²SCAN", "starting_structure": "a calculated one from the Alexandria database"}, "ground_state": {"method": "r²SCAN", "program": "dft", "energy_above_hull_meV_per_atom": 47, "magnetic_order": "none"}, "notes_on_the_results": {"notes": ["At Ag, Zn1 and Zn2, a coarser mesh of k-points may change the gradient by up to a quarter, or by 0.04 × 10²¹ V/m² where it is small."]}, "run_times": {"this_property": ["r²SCAN single point with electric field gradients, 2 runs (9 atoms): 19 s (1,176 k-points) and 32 s (3,000 k-points) on 16 vCPUs (AMD EPYC)."]}}